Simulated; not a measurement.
{"formula": "C24H32FeN2O10", "space_group": "P-1", "property": "Bader charges", "method": {"name": "r²SCAN+rVV10, with Bader's analysis of the density", "program": "our DFT code", "known_error": "In our tests on over 100 crystals, our DFT code's and VASP's mean charges of an element differed by 0.01 e in the median, and by about 0.3 e at most, in perchlorates, where our DFT code's match a calculation with all the electrons."}, "notes": ["Sites are numbered by element in the order of the structure's list, and are given only where an element's atoms differ by 0.05 e or more.", "A Bader charge is not an oxidation state: in a salt it's usually smaller, and in an alloy it also counts how the atoms share the space.", "Our own script averages the atoms' charges, and gives any maximum of the density on a bond between two like atoms of a non-metal or metalloid to those atoms.", "The remaining notes are on the crystal's structure and ground state.", "Without a U, the gap in r²SCAN+rVV10 of a compound with moments on an open d shell can be several times too narrow.", "r²SCAN+rVV10 can choose the wrong magnetic order, or give one to a crystal that really has none."], "caution": "Some of these results are doubtful; see the notes after them.", "values": {"mean_charges_e": null}, "structure": {"cell": {"a": 7.209, "b": 8.744, "c": 10.788, "alpha": 78.34, "beta": 72.59, "gamma": 70.5}, "sites": [["N", "2i", 0.1012, 0.2212, 0.9372], ["H", "2i", -0.0172, 0.0511, 0.6371], ["H", "2i", 0.1218, 0.2634, 0.3938], ["H", "2i", 0.1467, 0.7179, 0.7133], ["H", "2i", 0.1788, 0.727, 0.1884], ["H", "2i", 0.193, 0.9938, 0.5415], ["H", "2i", 0.2079, 0.9339, 0.7613], ["H", "2i", 0.2862, 0.4839, 0.3404], ["H", "2i", 0.2729, 0.6853, 0.4616], ["H", "2i", 0.37, 0.8991, 0.8431], ["H", "2i", 0.3337, 0.9722, 0.3052], ["H", "2i", 0.3378, 0.2111, 0.6017], ["H", "2i", 0.357, 0.5697, 0.8663], ["H", "2i", 0.3571, 0.409, 0.5373], ["H", "2i", 0.4544, 0.32, 0.0247], ["H", "2i", 0.4954, 0.2426, 0.4434], ["H", "2i", 0.4322, 0.7088, 0.3027], ["Fe", "1a", 0, 0, 0], ["C", "2i", 0.0458, 0.3555, 0.8509], ["C", "2i", 0.0739, 0.3684, 0.3251], ["C", "2i", 0.0756, 0.6211, 0.7333], ["C", "2i", 0.1082, 0.63, 0.21], ["C", "2i", 0.1382, 0.4843, 0.8226], ["C", "2i", 0.1666, 0.4943, 0.2953], ["C", "2i", 0.2432, 0.215, 0.9956], ["C", "2i", 0.2889, 0.471, 0.8859], ["C", "2i", 0.2898, 0.0703, 0.0938], ["C", "2i", 0.3413, 0.336, 0.9725], ["C", "2i", 0.38, 0.7504, 0.3999], ["C", "2i", 0.4424, 0.2794, 0.5422], ["O", "2i", 0.1279, 0.0289, 0.6289], ["O", "2i", 0.1973, 0.9645, 0.1089], ["O", "2i", 0.2426, 0.8801, 0.8453], ["O", "2i", 0.2668, 0.9198, 0.3895], ["O", "2i", 0.4127, 0.0594, 0.1587]], "relaxed_in": "r²SCAN+rVV10", "starting_structure": "a measured one from the Crystallography Open Database"}, "ground_state": {"method": "r²SCAN+rVV10", "program": "our DFT code", "energy_above_hull_meV_per_atom": 132, "magnetic_order": "ferromagnetic", "kind_of_order_is_decided_in_this_method": false}, "notes_on_the_results": {"notes": ["A run for this analysis departs from the ground state's: a moment differs by 2.00 μB. So one of the two isn't converged, or they are in different states. For that reason its figures, which follow, don't count as the crystal's values.", "Bader charges, in e, as each element's mean: N −1.29, H +0.24, Fe +1.42, C +0.25 and O −1.25.", "Where an element's atoms differ, their charges by site are: H1 +0.62, H2 +0.07, H3 +0.08, H4 +0.12, H5 +0.63, H6 +0.65, H7 +0.05, H8 +0.01, H9 +0.64, H10 +0.64, H11 +0.06, H12 +0.10, H13 +0.01, H14 +0.09, H15 +0.00, H16 +0.02, C1 +0.48, C2 −0.03, C3 −0.04, C4 −0.03, C5 −0.01, C6 −0.04, C7 +0.56, C8 −0.03, C9 +1.71, C10 +0.00, C11 +0.50, C12 −0.04, O1 −1.26, O2 −1.22, O3 −1.27, O4 −1.20 and O5 −1.27.", "The atoms' regions have mean volumes, in Å³, of: N 13.4, H 5.1, Fe 10.0, C 9.8 and O 16.6.", "The remaining notes are on the crystal's structure and ground state.", "Its volume ends 8% smaller than in the measured structure from which it began. The calculation leaves out thermal and zero-point expansion.", "The magnetic order is undecided, since the lowest states are too close to rank with confidence. The spins lie 7.2 Å or more apart and hardly couple, so they would be paramagnetic at all but the lowest temperatures.", "The gap depends on the order: in r²SCAN+rVV10 and on the same k-points, another state, with opposed spins and no net moment, has a gap that is 0.07 eV wider."]}, "run_times": {"this_property": ["Our DFT code, r²SCAN+rVV10 single point with Bader charges (69 atoms, 72 k-points, spin-polarised): 8.8 min on 16 vCPUs (Intel Xeon)."]}}